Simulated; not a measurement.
{"formula": "Ag2CuF6", "space_group": "P2_1/c", "property": "relaxed structure and formation energy", "method": {"name": "r²SCAN", "program": "dft", "known_error": "On oxides and halides in our tests, it missed measured formation enthalpies by 0.07 eV per atom and volumes by 1% on average. Its competing phases and elements may have used any of our builds. Put on one zero, their energies agreed within 0.13 meV per atom in nine of ten, but about one magnetic run in fifty ended in another state."}, "notes": ["The hull is built from a list of measured and predicted phases of these elements, in the same method. Most of those were relaxed by a learned potential and then loosely by DFT, which in a few left the potential's cell as it was.", "In our tests the cohesive energies of 22 transition metals missed by 0.4 eV per atom on average, and a compound carries its elements' errors in proportion.", "A label such as F1 counts that element's sites, in the structure's order.", "The formation energy is relative to fcc Ag, fcc Cu and F₂ molecules.", "Without a U, r²SCAN can turn an insulating oxide or halide with moments into a metal.", "r²SCAN can give a metal moments that are too large, or that the real one lacks, and can choose the wrong order."], "caution": "Some of these results are doubtful; see the notes after them.", "values": {"formation_energy_eV_per_atom": -1.461, "energy_above_hull_meV_per_atom": 47, "cohesive_energy_eV_per_atom": 3.12, "band_gap_eV": 0.0, "states_at_fermi_level_per_eV_per_atom": 0.17, "unenhanced_sommerfeld_coefficient_mJ_per_K2_per_mol_of_atoms": 0.41, "density_g_per_cm3": 5.08, "volume_Å3_per_atom": 14.29, "magnetic_order": "ferromagnetic", "kind_of_order_is_decided_in_this_method": false, "net_moment_μB_per_formula_unit": 3.0, "dimensions_of_bonding": 3, "is_polar": false, "nearest_neighbours_Å": {"Cu–F": 1.89, "Ag–F": 2.18}, "neighbours": {"Ag": "7 F at 2.18 to 2.80 Å", "Cu": "6 F (2 at 1.89, 2 at 1.91 and 2 at 1.93 Å) [CuF₆ octahedron, angles 87 to 93°]", "F1": "1 Cu at 1.91 Å and 2 Ag at 2.27 and 2.36 Å", "F2": "1 Cu at 1.89 Å and 3 Ag (1 at 2.26, 1 at 2.58 and 1 at 2.80 Å)", "F3": "1 Cu at 1.93 Å and 2 Ag at 2.18 and 2.26 Å"}, "shortest_distances_of_other_pairs_Å": {"Ag–Cu": 3.23, "Ag–Ag": 3.58}, "lowest_mixture_of_other_formulas": [{"formula": "Ag3CuF8", "space_group": "R-3m", "share_of_atoms": 0.889, "formation_energy_eV_per_atom": -1.467, "structure_is_by_analogy": true}, {"formula": "CuF2", "space_group": "P2_1/c", "share_of_atoms": 0.111, "formation_energy_eV_per_atom": -1.833, "structure_is_from": "the Materials Project"}], "energy_above_that_mixture_meV_per_atom": 47}, "structure": {"cell": {"a": 5.53, "b": 5.458, "c": 10.322, "beta": 124.36}, "sites": [["Ag", "4e", 0.2705, 0.0788, 0.796], ["Cu", "2a", 0, 0, 0], ["F", "4e", -0.0129, 0.7596, 0.6199], ["F", "4e", 0.228, 0.684, 0.4509], ["F", "4e", 0.3542, 0.1212, 0.1863]], "relaxed_in": "r²SCAN", "before_relaxation": {"source": "a calculated one from the Alexandria database", "space_group": "P2_1/c", "cell": {"a": 5.693, "b": 5.284, "c": 10.761, "beta": 121.62}, "sites": [["Ag", "4e", 0.3006, 0.0266, 0.8074], ["Cu", "2a", 0, 0, 0], ["F", "4e", 0.0042, 0.7283, 0.6475], ["F", "4e", 0.2764, 0.6905, 0.4853], ["F", "4e", 0.3186, 0.185, 0.1634]]}}, "notes_on_the_results": {"notes": ["DFT reaches this structure both by itself and after a learned potential has taken the relaxation's first steps. No distortion of lower symmetry was looked for, except any that an order of spins or orbitals brings, so the crystal may be unstable against one.", "The states at the Fermi level are averaged over about 0.1 eV. Its bands overlap so little that this average may be what gives it most of them, so they and the Sommerfeld coefficient are only rough.", "The crystal's relaxation moved far from the starting structure.", "Through its 7 F, Ag shares edges with 3 Ag and 3 Cu, and corners with 4 Ag and 1 Cu. Through its 6 F, Cu shares edges with 6 Ag, and corners with 2 Ag.", "Another structure of this formula, one from OQMD in space group P4_2/mnm, lies 14 meV per atom below the crystal. That structure has a formation energy of −1.475 eV per atom and 13.5 Å³ per atom, and is listed with 18 atoms in its primitive cell. On its own mesh of k-points, that structure's gap is zero in r²SCAN (a full calculation may find another magnetic order, and a gap that differs by about 1 eV).", "The magnetic order is undecided, since the lowest states are too close to rank with confidence.", "It has no gap, as the valence and conduction bands overlap, by at least 0.17 eV."]}, "run_times": {"relaxation_and_ground_state": ["The learned potential PET-MAD, first guess at the structure, which DFT may not use (18 atoms): 11 s on 4 vCPUs (Intel Xeon).", "r²SCAN single point, 3 runs (18 atoms): from 18 s to 20 s (both of those: 36 k-points, spin-polarised) on 4 vCPUs (AMD EPYC), summing to 57 s.", "r²SCAN single point, 28 runs (spin-polarised): from 10 s to 68 s (both of those: 18 atoms, 120 k-points, light settings) on 16 vCPUs, summing to 11 min.", "r²SCAN relaxation, 5 runs (spin-polarised): from 13 s (18 atoms, 60 k-points, 2 steps) to 76 s (18 atoms, 144 k-points, 16 steps) on 16 vCPUs (AMD EPYC), summing to 3.2 min.", "r²SCAN single point with band energies, 4 runs (18 atoms, 360 k-points, spin-polarised): from 32 s (bands at 20 k-points) to 69 s (bands at 266 k-points) on 16 vCPUs (AMD EPYC), summing to 3.0 min.", "Together these used 4.6 vCPU-hours."]}}